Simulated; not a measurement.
{"formula": "AgBiPdF6", "space_group": "P4_2nm", "property": "magnetic ground state among collinear orders", "method": {"name": "r²SCAN", "program": "dft", "known_error": "On insulators without a U in our tests, it told rightly whether a magnet has a net moment or is an antiferromagnet in 124 of 135, missed measured ordered moments by 0.4 μB on average, and gave an order to 9 of 22 that really have none. Its competing phases and elements may have used any of our builds. Put on one zero, their energies agreed within 0.13 meV per atom in nine of ten, but about one magnetic run in fifty ended in another state."}, "notes": ["The moments are spins alone, and a site's is that within a sphere whose radius is about 0.4 of its atom's shortest bond.", "A label such as F1 counts that element's sites, in the structure's order.", "The values with spin–orbit coupling rest on a further run, with no atom moved and the spins started along c. All the others leave it out.", "With spin–orbit coupling a gap in r²SCAN is usually too narrow, so it needn't be nearer the real one than the gap without."], "caution": "Some of these results are doubtful; see the notes after them.", "structure": {"cell": {"a": 5.253, "c": 10.773}, "sites": [["Ag", "2a", 0, 0, 0], ["Bi", "2a", 0, 0, 0.332], ["Pd", "2a", 0, 0, 0.666], ["F", "4c", 0.1822, 0.1822, 0.5055], ["F", "4c", 0.1962, 0.1962, 0.817], ["F", "4c", 0.207, 0.207, 0.1793]], "relaxed_in": "r²SCAN", "starting_structure": "a calculated one from the Alexandria database"}, "values": {"magnetic_order": "antiferromagnetic", "kind_of_order_is_decided_in_this_method": true, "net_moment_μB_per_formula_unit": 0.0, "site_moments_μB": {"Pd": [1.41, -1.41], "F1": [0.07, -0.07], "F2": [0.06, -0.06], "F3": [0.06, -0.06]}, "with_spin_orbit": {"sizes_of_spin_moments_μB": {"Pd": 1.4}}, "without_it_on_the_same_k_points": {"sizes_of_spin_moments_μB": {"Pd": 1.41}}, "list_of_orders": [{"order": "the ground state's order (spins opposed in all of the Pd–Pd pairs at 5.25 Å and half at 6.54 Å)", "energy_meV_per_magnetic_atom": -4.9}, {"order": "spins opposed in half of the Pd–Pd pairs at 5.25 Å and half at 6.54 Å", "energy_meV_per_magnetic_atom": -3.8}, {"order": "parallel spins", "energy_meV_per_magnetic_atom": 0}, {"order": "spins opposed in none of the Pd–Pd pairs at 5.25 Å and half at 6.54 Å", "energy_meV_per_magnetic_atom": 0.2}]}, "ground_state": {"method": "r²SCAN", "program": "dft", "energy_above_hull_meV_per_atom": 78}, "notes_on_the_results": {"notes": ["By their coarse meshes of k-points, the list's energies can be several meV off.", "Spins are opposed in all of the Pd–Pd pairs at 5.25 Å and in half at 6.54 Å. The spins form (111) layers 1.8 Å apart, two up and two down.", "This is the lowest state found from eight collinear starts. The list's distances and energies, per Pd, are from rougher runs with fewer k-points, on the structure relaxed from parallel spins. With the full k-points, and relaxed only where that promised a gain, this state lies 4.9 meV per Pd below parallel spins. Relaxing this order promised next to no gain, so its structure is the one to which the parallel start relaxed. The list leaves out further states, from +0.5 up.", "The ground state's band edges weren't searched for again with spin–orbit coupling, so its gap with that may be too wide.", "Without a U, the gap in r²SCAN of a compound with moments on an open d shell can be several times too narrow."]}}